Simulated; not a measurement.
{"formula": "CsBa2Cr2H11", "space_group": "I4/mmm", "property": "electric field gradients and quadrupole couplings", "method": {"name": "r²SCAN", "program": "dft", "known_error": "In our tests on 74 crystals, none a known magnet or with a U, 83 quadrupole couplings lay typically 10% from the measured ones, but small ones can be far off, and in four salts with nearly degenerate d orbitals Fe's Mössbauer splittings were mostly 1.6 to 3 times too large."}, "notes": ["The gradients are for atoms at rest. Vzz is the tensor's principal value of largest size. A coupling is the size of eQVzz/h, for the isotope's tabulated quadrupole moment Q (Stone, IAEA, INDC(NDS)-0833, 2021). A site's number counts its element's sites in the structure's order.", "The gradients are those of the magnetic state, whose order, uneven filling of the orbitals or slight distortion can give a site a gradient or an asymmetry that the structure's symmetry forbids. Where it makes a site's atoms differ, the largest is given. An NQR line leaves out the hyperfine field of that order, which would split it.", "Our tests had no ²H.", "The remaining notes are on the crystal's structure and ground state.", "r²SCAN can choose the wrong magnetic order, or give one to a crystal that really has none."], "caution": "The crystal's structure or ground state is in some doubt; see the notes after the results.", "structure": {"cell": {"a": 5.934, "c": 14.252}, "sites": [["Cs", "2a", 0, 0, 0], ["Ba", "4d", 0, 0.5, 0.25], ["Cr", "4e", 0, 0, 0.3784], ["H", "2b", 0, 0, 0.5], ["H", "4e", 0, 0, 0.2565], ["H", "16m", 0.2058, 0.2058, 0.3689]], "relaxed_in": "r²SCAN", "starting_structure": "a guess, made by putting other elements into another crystal's structure, and relaxing or resizing it with learned potentials"}, "values": {"sites": {"Cs": {"Vzz_1e21_V_per_m2": 1.8, "asymmetry": 0.0, "isotope": "133Cs", "quadrupole_coupling_size_MHz": 0.149, "highest_NQR_line_MHz": 0.032}, "Ba": {"Vzz_1e21_V_per_m2": 0.64, "asymmetry": 0.0, "Vzz_axis": "along c", "isotope": "137Ba", "quadrupole_coupling_size_MHz": 3.65, "highest_NQR_line_MHz": 1.83}, "Cr": {"Vzz_1e21_V_per_m2": 2.38, "asymmetry": 0.0, "isotope": "53Cr", "quadrupole_coupling_size_MHz": 8.64, "highest_NQR_line_MHz": 4.32}, "H1": {"Vzz_1e21_V_per_m2": 1.58, "asymmetry": 0.0, "isotope": "2H", "quadrupole_coupling_size_MHz": 0.109, "highest_NQR_line_MHz": 0.082}, "H2": {"Vzz_1e21_V_per_m2": 0.59, "asymmetry": 0.0, "isotope": "2H", "quadrupole_coupling_size_MHz": 0.041, "highest_NQR_line_MHz": 0.031}, "H3": {"Vzz_1e21_V_per_m2": 0.64, "asymmetry": 0.09, "isotope": "2H", "quadrupole_coupling_size_MHz": 0.044, "highest_NQR_line_MHz": 0.034}}}, "ground_state": {"method": "r²SCAN", "program": "dft", "energy_above_hull_meV_per_atom": 0, "magnetic_order": "antiferromagnetic"}, "notes_on_the_results": {"notes": ["The remaining notes are on the crystal's structure and ground state.", "Without a U, the gap in r²SCAN of a compound with moments on an open d shell can be several times too narrow."]}, "run_times": {"this_property": ["r²SCAN single point with electric field gradients (16 atoms, 147 k-points, spin-polarised): 64 s on 4 vCPUs (Intel Xeon)."]}}